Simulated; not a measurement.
{"formula": "CdZnO2", "space_group": "Cmc2_1", "property": "orbital make-up of the electronic states", "method": {"name": "r²SCAN, with Löwdin's projections of the states", "program": "our DFT code", "known_error": "In our tests on 61 crystals, our DFT code and VASP agreed within 0.05 eV on a centre and 1 point on a share nine times in ten, but another choice of orbitals often changes a share by 10 to 60% of itself, and typically moves a centre by 0.1 eV, or by 0.3 for an early metal's d and 0.7 for a metal's p."}, "notes": ["Our DFT code projects the states on free atoms' orbitals, made orthogonal by Löwdin's method, and our own script averages over energy, so counts and shares are approximate.", "A shell's centre is the mean energy of the middle 80% of its filled states, over all its element's atoms, and its marks are the means around their 10% and 90% points. Its count includes its share of the bonds, so a formally empty shell has one too.", "What a shell has below the lowest energy that is counted, as in the 2s bands of N, O and F, is left out, so its count can be short.", "In our tests against measurement (in arXiv:1505.05245 and arXiv:2007.11150), r²SCAN put the d states of Zn and Cd 1.6 to 3.2 eV too high.", "Energies are from the valence-band top, and states are counted down to −12 eV, or −17 for Cd 4d and Zn 3d. A shell may have gaps between its marks, so its centre is a mean and needn't be a level. Weight in a distant band can pull a mark far out, and the centre too.", "The shares of the highest filled and the lowest empty state are means over any states that are degenerate with them. Those within 0.3 eV can differ, since a flatter band nearby can outweigh that state.", "The remaining notes are on the crystal's structure and ground state.", "The gap of an oxide of Zn, Cd, In or tetravalent Sn in r²SCAN is often half the real one."], "caution": "Some of these results are doubtful; see the notes after them.", "structure": {"cell": {"a": 3.14, "b": 12.606, "c": 5.212}, "sites": [["Cd", "4a", 0, 0.0574, 0], ["Zn", "4a", 0, 0.3102, 0.0105], ["O", "4a", 0, 0.1972, 0.7433], ["O", "4a", 0, 0.4431, 0.8145]], "relaxed_in": "r²SCAN", "starting_structure": "a calculated one from the Alexandria database"}, "values": {"filled_shells": {"Cd 4d": {"electrons_per_atom": 9.9, "centre_eV": -7.08, "lower_mark_eV": -7.6, "upper_mark_eV": -5.4}, "Zn 3d": {"electrons_per_atom": 9.9, "centre_eV": -4.61, "lower_mark_eV": -5.5, "upper_mark_eV": -2.3}, "O 2p": {"electrons_per_atom": 5.3, "centre_eV": -2.6, "lower_mark_eV": -6.0, "upper_mark_eV": -0.6}}, "shares_within_0.3_eV_of_the_valence_band_top_percent": {"O 2p": 82, "Zn 3d": 10, "Cd 4d": 7, "the rest": 2}, "shares_within_0.3_eV_of_the_conduction_band_bottom_percent": {"O 2p": 16, "Zn 3d": 2, "the rest": 82}, "shares_of_the_highest_filled_state_percent": {"O 2p": 82, "Zn 3d": 12, "Cd 4d": 6, "the rest": 1}, "shares_of_the_lowest_empty_state_percent": {"O 2p": 3, "the rest": 96}}, "ground_state": {"method": "r²SCAN", "program": "our DFT code", "energy_above_hull_meV_per_atom": 70, "magnetic_order": "none"}, "notes_on_the_results": {"notes": ["The rest of the states lies in shells that aren't named, such as most elements' outer s, or in no orbital, as between the atoms. At the conduction-band bottom it is so large that the named shells are a poor description. Most metals' empty p shells aren't projected on, so their neighbours' counts and shares take in part of that weight.", "The remaining notes are on the crystal's structure and ground state.", "Another structure of this formula, one from Alexandria in space group Pna2_1, lies 29 meV per atom below the crystal."]}, "run_times": {"this_property": ["Our DFT code, r²SCAN single point with density of states (8 atoms, 600 k-points, 3,564-point k-mesh for the density of states): 41 s on 16 vCPUs (Intel Xeon)."]}}